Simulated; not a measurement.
{"formula": "Fe3B", "space_group": "Pnma", "property": "barrier to an atom's migration", "of": {"atom": "Fe", "mechanism": "vacancy", "path": "the easiest"}, "method": {"name": "r²SCAN in a supercell, on paths from nudged elastic bands in the learned potential PET-OMat", "program": "The DFT code, with UPET 0.3.1 and ASE 3.30 for the paths", "known_error": "For vacancies in eight pure metals in our tests, plain r²SCAN missed measured barriers by 0.12 eV on average."}, "notes": ["The barrier is the least energy, above the lowest form of one isolated vacancy, at which the hops that were found join into an endless path. The energy to make the vacancy, its binding to other defects, and zero-point motion are left out.", "The supercell has 64 atoms and repeats every 8.7 Å, with the crystal's lattice held. The vacancy is neutral, since the crystal is a metal.", "The potential's own figures and the size corrections come from structures that the learned potential PET-OMat relaxed and DFT didn't. The potential was trained on PBE.", "Each energy has its own size correction, for the strain between the defect and its periodic copies, which the potential finds in a cell of 320 atoms.", "For such a defect a potential can be much farther from DFT than for a simple ion in a salt. PET-OMat takes no spins as input, and learned mostly from parallel ones.", "An element's sites are numbered in the order in which the structure lists them.", "The search follows a limited number of forms and hops, and can miss a lower path.", "Fixed settings of the search for hops, unless a run says otherwise: BFGS relaxes the defect's forms to 0.015 eV/Å or for 150 steps, whichever comes first. Each hop is first relaxed halfway along, in up to 5 of the roomiest ways past the atoms in between. Only hops that may bear on a barrier, and a few more, get a band, by one of those ways. Another way gets one only if its middle lies below that band's top, so a lower way can be missed. A band starts with 5 to 9 images between its ends, and has springs of 1 eV/Å² and the improved tangent. FIRE moves it to 0.3 eV/Å or for 25 steps, and then, with its top image climbing and looser limits for the others, to 0.04 eV/Å or for 80 steps. A band that passes a resting place is split there. A top image that hasn't settled is then moved on its own, by BFGS. A hop is given up if its ends relax to other places, if over 0.12 eV/Å is left on its top image, or if an atom jumps over 2.2 Å between images. In a larger cell BFGS relaxes each form and saddle to 0.01 eV/Å or for 110 steps, with a saddle kept from moving along its unstable mode, or along its band if none is found. It counts as lost there if its fastest atom's distance to one of its 4 nearest neighbours changes by over 0.3 Å. Any band still running 120 minutes into the search is stopped, and so is any relaxation at 180 minutes.", "Fixed settings of the denser bands in PET-OMat: up to 12 hops that still have no saddle, and may decide the easiest path or the barrier that was asked for, get such bands from two starts, and keep the lower. Those have 7 to 35 images between their ends, whatever number the run has set, and springs of 5 eV/Å². FIRE moves them whole for up to 250 steps, and only then do their top images climb, by BFGS. They are given up 220 minutes into the search, and in this potential the search's other two limits on time are 180 minutes longer than usual.", "Fixed settings of DFT's correction of a hop: it takes up to 10 quasi-Newton steps, which start from the potential's force constants and move no atom over 0.2 Å. They end once the next is predicted to change the energy by under 0.02 eV, or 0.06 after the last that is allowed, and that change is added. A saddle whose first forces reach 0.15 eV/Å (rms) is also tested by a step off it, if any step is left.", "The remaining notes are on the crystal's structure and ground state.", "r²SCAN puts the magnetic metals Cr, Fe and Co too low in energy beside many of their compounds, so one that has been made can seem unstable, most of all where that element is among its competing phases.", "r²SCAN can give a metal moments that are too large, or that the real one lacks, and can choose the wrong order."], "structure": {"cell": {"a": 5.491, "b": 6.702, "c": 4.322}, "sites": [["Fe", "4c", 0.0196, 0.25, 0.1088], ["Fe", "8d", 0.1761, 0.0552, 0.6459], ["B", "4c", 0.386, 0.25, 0.9209]], "relaxed_in": "r²SCAN", "starting_structure": "a calculated one from the Materials Project"}, "values": {"barrier_eV": 0.81, "path_crosses_the_crystal": "along c", "hops_calculated_in_DFT": [{"between": "Fe2 and Fe2", "length_Å": 2.42, "saddle_above_the_lowest_form_eV": 0.81}], "neighbours_of_the_moving_atom": {"at_the_limiting_saddle": "1 B at 2.08 Å and 4 Fe at 2.31 to 2.52 Å", "nearest_other_atom_there": "B at 2.67 Å", "nearest_B_there_had_they_not_moved": "1.98 Å", "nearest_B_when_it_is_on_its_lattice_site": "3 at 2.08 to 2.29 Å"}, "size_correction_in_the_barrier_eV": -0.05, "by_the_learned_potential_alone": {"barrier_eV": 0.76, "energies_along_the_limiting_hop_without_size_correction_eV": [0.0, 0.26, 0.66, 0.81, 0.6, 0.2, 0.01], "limiting_hop_bows_by_Å": 0.2}}, "ground_state": {"method": "r²SCAN", "program": "dft", "energy_above_hull_meV_per_atom": 21, "magnetic_order": "ferromagnetic"}, "notes_on_the_results": {"notes": ["As the potential relaxes it, without DFT, the vacancy is lowest at Fe2. It is 0.33 eV higher at Fe1.", "The supercell's net moment is 112.0 μB with the vacancy at rest, and 112.2 at the saddle, where the moving Fe has 2.9. Each was started from one pattern of spins, and other states of the spins or orbitals, which weren't searched, could shift the barrier.", "On the potential's vacancy and saddle, r²SCAN found forces of 0.13 eV/Å (rms). Relaxing them in r²SCAN moved atoms by up to 0.06 Å. That took 1 step for the vacancy and 1 step for the saddle.", "Of 11 candidate hops, the potential has a finished band for 7. With no correction for the cell's size, it has the limiting hop's top at 0.81 eV. The lowest hops that this calculation left to the potential are one from Fe2 to Fe2, of 2.42 Å, with its top at 0.91 eV; one from Fe2 to Fe1, of 2.54 Å, at 1.10 eV; another from Fe2 to Fe1, of 2.54 Å, at 1.23 eV. Those with no finished band include one from Fe2 to Fe2, of 2.89 Å in the ac plane, whose roughly relaxed middle lies at 2.16 eV.", "By the potential alone, on structures that it relaxed and with its size corrections, joining hops into one network in the ac plane takes 0.16 eV more than its own easiest path.", "Joining hops into one network in all three directions takes 1.24 eV, by a calculation that rests partly on structures which only the potential relaxed.", "In the supercell the potential has 0.81 eV for the saddle that limits its own easiest path, and on the same structures, with no atom moved, a second potential, MACE-MPA-0, has 0.89 eV."]}, "run_times": {"this_property": ["The learned potential PET-OMat, relaxations and nudged elastic bands for a vacancy's hops, then single points of the smaller cell in MACE-MPA-0 (63 atoms, at least 7 paths, minima and saddles relaxed again with 319 atoms): 1.9 min on 16 vCPUs (AMD EPYC).", "The learned potential PET-OMat, finite-difference Hessian to precondition DFT's steps, 2 runs (63 atoms): 29 to 30 s each on 4 vCPUs (AMD EPYC).", "r²SCAN single point, 4 runs (63 atoms, 105 k-points, spin-polarised): 5.2 to 11 min each on 16 vCPUs (Intel Xeon), summing to 31 min.", "Together these used 8.7 vCPU-hours."]}}